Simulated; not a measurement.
{"step": "Si2H6* → SiH3SiH2* + H*", "covered_by": "I*, 7 in the cell, or 6.2 a nm²", "face": "Mo(110)", "about": "Part of a network of reactions for the thermal atomic layer deposition of Mo on itself. The slab was cut from the crystal at rev-vdW-DF2's lattice (a = 3.149 Å), and is 6.7 Å thick, with its lowest 50% of atoms held. In rev-vdW-DF2's tests of this slab with Cl, CO and an adatom, a finer k-mesh than the energies' moved an energy of adsorption by up to 0.03 eV (1.5%), a wider cell (where the site was the same) by 0.02 eV (0.8%), and more held layers by 0.02 eV (0.9%), where the percentages are of those energies' mean size. ", "method": "Plane-wave PAW DFT in our DFT code. rev-vdW-DF2 made the structures and vibrations, from starts that learned potentials proposed, and r²SCAN+rVV10, optB88-vdW and RPBE are single points on those structures. optB88-vdW is close kin to rev-vdW-DF2, so their agreement shows little. RPBE has no dispersion, so it binds large fragments too weakly, to the slab and to each other. A star marks what is adsorbed. Energies are electronic, with no zero-point energy unless they say so. PET-MAD ran with D3 dispersion. The slab is Mo64, with its lowest 32 atoms held, in a cell of 1.12 nm² by 27.5 Å, with a dipole correction. Its k-mesh is 2×2 shifted for structures and 3×3 for energies, which are extrapolated from a Gaussian smearing of 0.2 eV. Each energy had a search for lower electronic states. rev-vdW-DF2's also tested for a magnet, and the other methods have spin only where it found one. In a bond or a structure the slab's atoms are marked (s) and the layer's (l), and z is from the slab's highest atom under the layer alone. Atoms count as bonded within 1.22 times the sum of their covalent radii plus 0.1 Å, and hollows of different stacking aren't told apart. Wavenumbers are with the slab held still, so by the reduced mass the stretch of a bond to one of its atoms is too low, by up to about half where that atom is much the lighter. The layer is held still too, so the stretch of a heavy atom's bond to one of its light atoms can be several times too low. The layer's copies are spectators, and whatever the equation names is added to them. Every structure has that same count, which stay whole on the slab but are arranged anew, and its energy is taken against the layer alone, as its own search arranged it, which needn't be the lowest way. What is added can squeeze the spectators into the rest of a small cell, which can cost more than on a wide face at this coverage. Only a metal atom that is added, bare or in a complex, may bond to spectators, and not if one of its ligands is their like. Any other bond to one counts as another species, and so as another step. Whether such a layer would form, or last at a process's temperature, isn't tested here. Each reactant and product is at its lowest found, in a cell of its own with the whole layer. But Si2H6* was sought by landing the free molecule, so a lower form may lie behind a barrier. A path may pass through such a form, and the values still count from the given one.", "the_layer_alone_in_rev-vdW-DF2": {"copies_by_their_bonds": {"I to 3 Mo": 6, "I to 4 Mo": 1}}, "search": "The learned potential PET-MAD began 18 scans and 40 guesses with the bonds half made, tried tops in 80 further arrangements of the spectators, and refined the lowest. DFT tried 3 of its lowest paths, and a lower one may exist. Moves between sites, of the spectators too, are taken to be faster than the step.", "known_errors": ["Against 15 barriers of small molecules on Ru, Rh, Ir and NiAl, derived from measurements (three are those of functionals that match molecular beams, one of them RPBE), the mean absolute error was 0.41 eV (46% of the mean size) in rev-vdW-DF2, 0.50 (55%) in r²SCAN+rVV10, 0.35 (39%) in optB88-vdW and 0.16 (18%) in RPBE. On average rev-vdW-DF2 put the 7 from the gas 0.56 eV (77%) too low, the 5 splittings on the surface 0.29 eV (31%) too low and the 3 recombinations 0.28 eV (22%) too high. In rev-vdW-DF2, 29 differences between them of over 0.2 eV (0.87 on average) were 58% off, and 86% had the right sign. So rev-vdW-DF2 missed our pass mark (0.2 eV and 25%, with differences under 50% off and 85% right in sign). RPBE met it. Trends between faces are barely tested. No measured case had a halogen, a precursor or a large ligand, or was on Mo or a silicide.", "That check is of clean faces. Among spectators only two values were checked, water's binding among O on Ru and CO's barrier to burning among O on Rh (with 0.44 of a layer, against the measured 0.5), and the mean absolute error was 0.18 eV (20% of the mean size) in rev-vdW-DF2, 0.33 (37%) in r²SCAN+rVV10, 0.18 (21%) in optB88-vdW and 0.27 (30%) in RPBE. These are too few for a pass.", "A lower arrangement may exist. A fragment that is no step's reactant has seldom had such a start.", "Of 161 random states and tops on covered faces, a search twice as long from another seed found one lower by over 0.1 eV for 29 (18%), by 1.12 eV at most, and only a higher one for 25. It found one for 1 of the 2 that had none.", "In 14 random cases with no spin in the narrower cells, VASP's r²SCAN+rVV10 gave the saddles' heights over their two ends within 0.008 eV of this program's on average (1.0% of their mean size), and 0.04 eV at worst."], "outcome": "The top is a saddle that was converged on DFT's forces, with a negative curvature along its mode. DFT relaxations from its two sides gave the structures before and after it. Those could stop at 0.05 eV/Å, so either may be a shelf and no true minimum. The saddle's mode hardly changes the reacting Si–H distance, so it's mainly another motion, such as a turn, a slide or an approach to the slab.", "top_above_the_reactants_eV": {"covered": {"rev-vdW-DF2": 0.08, "r²SCAN+rVV10": 0.09, "optB88-vdW": 0.16, "RPBE": 0.67, "range": "0.59 eV, 236% of their mean size (0.08 eV without RPBE)"}}, "top_above_the_free_molecule_eV": {"covered": {"rev-vdW-DF2": -0.24, "r²SCAN+rVV10": -0.25, "optB88-vdW": -0.26, "RPBE": 0.89, "range": "1.15 eV, 280% of their mean size (0.02 eV without RPBE)", "signs": "differ, but only by RPBE's"}}, "rates": {"about": "By transition-state theory, at kT/h over the highest in free energy of the top and the two sides, with no tunnelling, diffusion or count of equivalent paths. Where two fragments meet, a constant is per site, and is to be multiplied by both coverages. The adsorbate's atoms vibrate harmonically on a rigid slab, with imaginary modes and those under 50 cm⁻¹ raised to that, which understates the entropy of what is loosely bound. They leave out the layer's own vibrations and the entropy of its arrangements. The products apart have no energy here, so no rise to them is counted.", "°C": [200, 300, 400], "forward": {"rev-vdW-DF2_zero_point_change_to_the_top_eV": -0.01, "rev-vdW-DF2_prefactor_over_the_top_at_300_°C_per_s": "8.5e+10", "log10_rate_constant_per_s": {"rev-vdW-DF2": [10.2, 10.3, 10.4], "r²SCAN+rVV10": [10.1, 10.2, 10.3], "optB88-vdW": [9.4, 9.6, 9.8], "RPBE": [3.9, 5.1, 6.0], "range": [6.3, 5.2, 4.4], "range_without_RPBE": [0.8, 0.7, 0.6]}}, "from_the_gas": {"about": "Of an ideal gas that is trapped at every collision, and then either leaves or takes this step, on 15 sites a nm². It assumes a free way to where the path begins, which may be a ready hole in the layer, so the real chance may be orders of magnitude lower.", "collisions_per_site_and_s_at_10_Pa": [10000.0, 9300.0, 8600.0], "log10_chance_per_collision_if_the_way_in_is_free": {"rev-vdW-DF2": [-2.0, -2.2, -2.4], "r²SCAN+rVV10": [-1.8, -2.1, -2.3], "optB88-vdW": [-1.8, -2.1, -2.3], "RPBE": [-13.9, -12.1, -10.8], "range": [12.1, 10.0, 8.5], "range_without_RPBE": [0.2, 0.1, 0.1]}}}, "in_rev-vdW-DF2": {"apart": {"Si2H6*": "it lies clear of the slab", "H*": "H to 3 Mo"}, "along_the_path": {"before": {"eV_against_the_top_on_the_structures_mesh": -0.01, "parting_Si5–H8_Å": 1.54, "bonded": "H to 1 Mo"}, "top": {"eV_against_the_top_on_the_structures_mesh": 0.0, "parting_Si5–H8_Å": 1.56, "bonded": "Si to 1 Mo; H to 1 Mo"}, "after": {"eV_against_the_top_on_the_structures_mesh": -0.52, "parting_Si5–H8_Å": 2.86, "bonded": "Si to 3 Mo; H to 3 Mo"}}, "at_the_top": {"bonds_to_the_slab_Å": {"Si5–Mo(s)": [3.17], "H8–Mo(s)": [1.96]}, "own_bonds_Å": {"Si1–H2": 1.5, "Si1–H3": 1.49, "Si1–H4": 1.49, "Si1–Si5": 2.36, "Si5–H6": 1.49, "Si5–H7": 1.48, "Si5–H8": 1.56}, "bader_charge_e": -0.1, "bader_charges_e": {"Si1": 1.92, "H2": -0.64, "H3": -0.65, "H4": -0.65, "Si5": 1.89, "H6": -0.65, "H7": -0.66, "H8": -0.66}, "work_function_eV": {"the_layer_alone": 4.12, "with_it": 4.1}, "wavenumbers_cm-1": "39i 46 82 139 151 197 293 383 402 453 557 624 716 836 874 908 915 988 1722 2121 2147 2158 2166 2191", "to_the_nearest_spectators_Å": ["H6–I(l) 2.79", "H7–I(l) 3.33", "Si1–I(l) 3.61"], "structure_Å": "Si1 0.00 0.00 4.86; H2 0.93 0.21 6.01; H3 -0.39 -1.44 4.83; H4 -1.22 0.84 5.08; Si5 1.25 0.69 2.98; H6 1.83 2.00 3.38; H7 2.34 -0.29 2.79; H8 0.23 0.95 1.83; Mo(s) 0.58 1.06 -0.10; I(l) 1.33 4.49 2.22; I(l) 5.08 -2.09 2.20; I(l) -2.35 -0.78 2.23"}}, "notes": ["SiH3SiH2* has no energy on this layer, as no state was found in which both stay whole, with no bond between them that would count as another species.", "In RPBE the reactant lies above the free molecule at this structure, so barriers and rates from that state mean little there."], "doubts": ["The barrier to getting through the layer from the gas has no estimate here, and may be what limits this step.", "Some of these results are doubtful; see the notes after them."], "notes_on_the_results": {"doubts": ["On PET-MAD 10 of 56 starts of Si2H6* broke up, so it may split where it reaches the slab, as most of those starts put it in a ready hole in the layer. Its state is only the lowest that stayed whole."]}, "run_times": ["a search for a fragment's layers with the learned potential PET-MAD (74 atoms): 528 s on 16 vCPUs (AMD EPYC).", "anneals by molecular dynamics, and relaxations with a learned potential, and not DFT (71 atoms): 73 s on one shared H100.", "relaxations with a learned potential, and not DFT (71 atoms): 1 s on one shared H100.", "rev-vdW-DF2 relaxation of a slab in our DFT code, 4 runs (71 atoms): 49 to 97 s each on 16 vCPUs (AMD EPYC).", "rev-vdW-DF2 single point on a slab in our DFT code, with a search for lower electronic states, 4 runs (71 to 79 atoms): 37 to 448 s each on 16 vCPUs (AMD EPYC).", "a search for a fragment's poses with the learned potential PET-MAD (72 atoms): 119 s on 16 vCPUs (AMD EPYC).", "a search for a fragment's poses among spectators with the learned potential PET-MAD (79 atoms): 185 s on 16 vCPUs (AMD EPYC).", "a search for a step's saddles with the learned potential PET-MAD (79 atoms): 1,555 s on 16 vCPUs (AMD EPYC).", "rev-vdW-DF2 search for a saddle and its ends in our DFT code, with the learned potential PET-MAD choosing the steps (79 atoms): 1,625 s on 16 vCPUs (Intel Xeon).", "r²SCAN+rVV10 single point on a slab in our DFT code, with a search for lower electronic states, 2 runs (71 to 79 atoms): 151 to 385 s each on 16 vCPUs (AMD EPYC, Intel Xeon).", "optB88-vdW single point on a slab in our DFT code, with a search for lower electronic states, 2 runs (71 to 79 atoms): 65 to 192 s each on 16 vCPUs (AMD EPYC, Intel Xeon).", "RPBE single point on a slab in our DFT code, with a search for lower electronic states, 2 runs (71 to 79 atoms): 45 to 80 s each on 16 vCPUs (AMD EPYC, Intel Xeon).", "rev-vdW-DF2 force constants of an adsorbate by finite differences in our DFT code, 2 runs (79 atoms): 576 to 913 s each on 16 vCPUs (Intel Xeon)."]}